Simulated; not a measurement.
{"formula": "Y4Au3Si", "space_group": "Pmm2", "property": "electric field gradients and quadrupole couplings", "method": {"name": "r²SCAN", "program": "dft", "known_error": "These runs use's own PAW data, which differ from the ground state's."}, "notes": ["The gradients are for atoms at rest. Vzz is the tensor's principal value of largest size. A coupling is the size of eQVzz/h, for the isotope's tabulated quadrupole moment Q (Stone, IAEA, INDC(NDS)-0833, 2021). A site's number counts its element's sites in the structure's order.", "Spin–orbit coupling is left out, which can move the gradients at and beside Au. In our tests it moved some heavy elements' by next to nothing, and Bi's in Bi₂Se₃ by over half."], "caution": "Some of these results are doubtful; see the notes after them.", "structure": {"cell": {"a": 3.945, "b": 4.348, "c": 11.035}, "sites": [["Y", "1a", 0, 0, 0], ["Y", "1b", 0, 0.5, 0.2732], ["Y", "1c", 0.5, 0, 0.4949], ["Y", "1d", 0.5, 0.5, 0.7799], ["Au", "1a", 0, 0, 0.7278], ["Au", "1b", 0, 0.5, 0.5475], ["Au", "1c", 0.5, 0, 0.2158], ["Si", "1d", 0.5, 0.5, 0.0566]], "relaxed_in": "r²SCAN", "starting_structure": "a guess, made by putting other elements into a known structure and scaling its cell"}, "values": {"sites": {"Y1": {"Vzz_1e21_V_per_m2": -1.06, "asymmetry": 0.42}, "Y2": {"Vzz_1e21_V_per_m2": 1.41, "asymmetry": 0.29}, "Y3": {"Vzz_1e21_V_per_m2": 2.0, "asymmetry": 0.72}, "Y4": {"Vzz_1e21_V_per_m2": -1.57, "asymmetry": 0.2}, "Au1": {"Vzz_1e21_V_per_m2": -21.0, "asymmetry": 0.88, "Vzz_axis": "along c (towards a neighbouring Y)", "isotope": "197Au", "quadrupole_coupling_size_MHz": 277, "highest_NQR_line_MHz": 156}, "Au2": {"Vzz_1e21_V_per_m2": -20.3, "asymmetry": 0.87, "Vzz_axis": "along c (towards a neighbouring Y)", "isotope": "197Au", "quadrupole_coupling_size_MHz": 268, "highest_NQR_line_MHz": 150}, "Au3": {"Vzz_1e21_V_per_m2": 22.0, "asymmetry": 0.3, "Vzz_axis": "along a", "isotope": "197Au", "quadrupole_coupling_size_MHz": 291, "highest_NQR_line_MHz": 148}, "Si": {"Vzz_1e21_V_per_m2": -1.75, "asymmetry": 0.4}}}, "ground_state": {"method": "r²SCAN", "program": "dft", "energy_above_hull_meV_per_atom": 32, "magnetic_order": "none"}, "notes_on_the_results": {"notes": ["By Löwdin's projections in the DFT code, Au1's d orbitals hold 9.57 electrons, and dxy + dx²−y² − (dxz + dyz)/2 − dz² is +0.01, with z along the axis of Vzz; Au2's d orbitals hold 9.57 electrons, and dxy + dx²−y² − (dxz + dyz)/2 − dz² is +0.01, with z along the axis of Vzz; Au3's d orbitals hold 9.54 electrons, and dxy + dx²−y² − (dxz + dyz)/2 − dz² is −0.02, with z along the axis of Vzz. These counts move charge from anions to cations, so they compare only between sites with like neighbours, and to about 0.03 electron. A positive imbalance makes Vzz more positive, but uneven p orbitals, which aren't counted, often outweigh it.", "The gradient at Au1, Au2 and Au3 is less sure than the known error says. Those of linear gold(I) were 11 to 38% too small, and those of square-planar gold(III) up to 1.9 mm/s off, most of all where the measured one is near zero.", "At Y1, Y2, Y3, Y4 and Si, a coarser mesh of k-points may change the gradient by up to a quarter, or by 0.04 × 10²¹ V/m² where it is small.", "Where the asymmetry is near 1, Vzz's sign and axis say little."]}, "run_times": {"this_property": ["r²SCAN single point with electric field gradients (8 atoms, 2,100 k-points): 2.2 min on 4 vCPUs (Intel Xeon).", "r²SCAN single point with electric field gradients on a coarser k-mesh as a check (8 atoms, 1,080 k-points): 29 s on 4 vCPUs (AMD EPYC).", "r²SCAN single point (8 atoms, 432 k-points): 34 s on 4 vCPUs (AMD EPYC).", "Together these used 13 vCPU-minutes."]}}